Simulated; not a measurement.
{"formula": "ScAu5Zn4", "space_group": "P4/mmm", "property": "orbital make-up of the electronic states", "method": {"name": "r²SCAN, with Löwdin's projections of the states", "program": "our DFT code", "known_error": "In our tests on 61 crystals, our DFT code and VASP agreed within 0.05 eV on a centre and 1 point on a share nine times in ten, but another choice of orbitals often changes a share by 10 to 60% of itself, and typically moves a centre by 0.1 eV, or by 0.3 for an early metal's d and 0.7 for a metal's p."}, "notes": ["Our DFT code projects the states on free atoms' orbitals, made orthogonal by Löwdin's method, and our own script averages over energy, so counts and shares are approximate.", "A shell's centre is the mean energy of the middle 80% of its filled states, over all its element's atoms, and its marks are the means around their 10% and 90% points. Its count includes its share of the bonds, so a formally empty shell has one too.", "In our tests against measurement (in arXiv:1505.05245 and arXiv:2007.11150), r²SCAN put the d states of Zn and Cd 1.6 to 3.2 eV too high.", "Energies are from the Fermi level, and states are counted down to −12 eV, or −17 for Sc 3d and Zn 3d. A shell may have gaps between its marks, so its centre is a mean and needn't be a level. Weight in a distant band can pull a mark far out, and the centre too.", "Densities of states are of both spins, and are converged to about 5%, except beside narrow peaks and in dips. Those at the Fermi level are averaged over about 0.1 eV, so beside a steep edge they take in its tail.", "The d shell of Sc is wide enough to take in part of the neighbours' states, so its weight in the filled states and at the Fermi level can be too high.", "These states are calculated without spin–orbit coupling, which would split Au 5d."], "caution": "Some of these results are doubtful; see the notes after them.", "values": {"filled_shells": {"Sc 3d": {"electrons_per_atom": 1.9, "centre_eV": -2.51, "lower_mark_eV": -5.8, "upper_mark_eV": -0.3}, "Au 5d": {"electrons_per_atom": 9.7, "centre_eV": -5.1, "lower_mark_eV": -6.9, "upper_mark_eV": -3.8}, "Zn 3d": {"electrons_per_atom": 10.0, "centre_eV": -7.86, "lower_mark_eV": -8.2, "upper_mark_eV": -6.8}}, "states_at_the_fermi_level_per_eV_per_atom": 0.3, "mean_states_per_eV_per_atom_in_ranges_from_the_fermi_level": {"−1.5 to 0 eV": 0.31, "−0.3 to 0 eV": 0.32, "0 to 0.3 eV": 0.28, "0 to 1.5 eV": 0.35}, "shares_at_the_fermi_level_percent": {"Sc 3d": 24, "Au 5d": 11, "Zn 3d": 1, "the rest": 65}, "states_at_the_fermi_level_per_eV_per_atom_of_its_element": {"Sc 3d": 0.7, "Au 5d": 0.062, "Zn 3d": 0.005}}, "structure": {"cell": {"a": 3.196, "c": 15.986}, "sites": [["Sc", "1a", 0, 0, 0], ["Au", "1d", 0.5, 0.5, 0.5], ["Au", "2h", 0.5, 0.5, 0.1137], ["Au", "2h", 0.5, 0.5, 0.3076], ["Zn", "2g", 0, 0, 0.2112], ["Zn", "2g", 0, 0, 0.4044]], "relaxed_in": "r²SCAN", "starting_structure": "a calculated one from the Alexandria database"}, "ground_state": {"method": "r²SCAN", "program": "our DFT code", "energy_above_hull_meV_per_atom": 46, "magnetic_order": "none"}, "notes_on_the_results": {"notes": ["Within 1.5 eV of the Fermi level the density of states, per eV and atom and averaged over about 0.1 eV, is highest (0.45) at +0.85 eV. Within 1.5 eV of the Fermi level it is lowest (0.27) at the lower end of that range.", "The rest of the states lies in shells that aren't named, such as most elements' outer s, or in no orbital, as between the atoms. At the Fermi level it is so large that the named shells are a poor description. Most metals' empty p shells aren't projected on, so their neighbours' counts and shares take in part of that weight."]}, "run_times": {"this_property": ["Our DFT code, r²SCAN single point with density of states (10 atoms, 363 k-points, 2,205-point k-mesh for the density of states): 20 s on 16 vCPUs (AMD EPYC)."]}}